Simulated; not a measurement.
{"formula": "Mg2ZnO3", "space_group": "P-3m1", "property": "point defect", "of": {"defect": "Al on Mg's site"}, "method": {"name": "DD-RSH-CAM supercell at one k-point, with the atoms held where r²SCAN left them after a search in PBEsol, and corrected for its size", "program": "VASP 6.6.1, with our DFT code for the band gap and the permittivities, and pydefect 0.10.1 for the correction", "known_error": "Seventeen donors' levels were 0.19 eV from measured ones on average, but the six deeper than 0.1 eV were 0.4 off and the worst 1.7."}, "notes": ["Charges from +1 to −1 were calculated, in a supercell of 96 atoms whose images lie 10.4 Å apart. There, at one mean-value k-point, away from Γ, VASP relaxed ten defect structures with PBEsol, and then, with r²SCAN, the best at each charge that the defect held. A relaxation stops, often at its first step in the second functional, once it is predicted to gain under 4 meV more in the first or 8 meV in the second, and that gain is counted. One that runs out of steps may have up to 50 meV left. The size correction (after Kumagai and Oba) uses a static permittivity of 12.3 to 14.2 by axis.", "Only the nearest neighbours are listed, so longer bonds may be left out.", "The remaining notes are on the crystal's structure and ground state.", "The gap in r²SCAN is typically 20 to 30% too narrow, by our tests."], "caution": "Some of these results are doubtful; see the notes after them.", "structure": {"cell": {"a": 2.991, "c": 7.307}, "sites": [["Mg", "2d", "1/3", "2/3", 0.3341], ["Zn", "1a", 0, 0, 0], ["O", "1b", 0, 0, 0.5], ["O", "2d", "1/3", "2/3", 0.8283]], "relaxed_in": "r²SCAN", "starting_structure": "a calculated one from the Materials Project"}, "values": {"host_band_gap_eV": 6.71, "stable_charges": [1, 0], "transition_levels": [{"charges": "+1/0", "above_valence_band_eV": 6.69, "below_conduction_band_eV": 0.03, "kind": "shallow donor"}]}, "ground_state": {"method": "r²SCAN", "program": "our DFT code", "energy_above_hull_meV_per_atom": 34, "magnetic_order": "none"}, "notes_on_the_results": {"notes": ["VASP then ran DD-RSH-CAM on two of the defect's structures and on the perfect cell, with the atoms held. Those are the states that were stable in r²SCAN or might become so, and the hybrid hasn't tested any other charge. The valence-band top is the perfect cell's highest level, moved by r²SCAN's step from its k-point to the true top, and the gap of 6.7 eV is DD-RSH-CAM's by our DFT code. DD-RSH-CAM's share of exact exchange falls from 100% at short range to 29% at long range, which is the inverse of the crystal's electronic permittivity, and is half way between at 0.3 Å.", "As the Fermi level rises through the gap, the defect's charge goes from +1 to 0. (+1/0) is shallow: no deeper state of its electron was found, and a hydrogen-like model with a calculated band mass of 0.34 free-electron masses binds it by roughly 0.025 eV. No negative state was found to be stable in the gap.", "Counting from the valence-band top, the study from r²SCAN's energies, in HSE06's gap of 5.0 eV, has (+1/0) shallow, about 0.025 eV from the conduction-band bottom by a hydrogen-like model.", "At a charge of +1, it has 6 O at 1.95 to 1.98 Å, where Mg had 6 O at 2.10 Å.", "In DD-RSH-CAM some of the charge is in a band at a charge of 0, so that state is left out.", "At a charge of −1 the extra electrons spread widely from each of the search's usual starting structures that settled in PBEsol, whose conduction band lies too low. So four distorted starting structures were relaxed again at a k-point where that band lies 0.61 eV higher. None gave a settled structure with those electrons localised in the gap. A DX centre isn't ruled out.", "These further numbers aren't settled. A state at a charge of 0 isn't counted, since some of the charge is in a band. If it is counted, then by DD-RSH-CAM's own states, at +1 and 0, (+1/0) lies 0.06 eV below the conduction-band bottom. The energy of so spread an electron depends on the cell. At its one k-point, the perfect crystal's lowest empty level lies 0.68 eV above the conduction-band bottom, and the electron gains up to 0.53 eV by exchange with itself.", "A shallow level's depth isn't the hybrid's own, since the model takes its mass and permittivity from the study in r²SCAN. In our tests on nine oxides of Zn, Cd or main-group metals, DD-RSH-CAM's gap was always wider than the measured one, by 0.7 eV on average. So this gap may be too wide, and levels may lie nearer one edge or both than is given.", "The remaining notes are on the crystal's structure and ground state.", "Learned potentials relaxed some other structures of this formula and put them higher, and DFT didn't calculate them, so one may still be lower."]}, "run_times": {"this_property": ["Our DFT code, r²SCAN DFPT permittivity and Born charges with their ground state (6 atoms, 243 k-points, further k-points of its own for the field's response): 9 s on 4 vCPUs (AMD EPYC).", "Our DFT code, RPA@r²SCAN dielectric matrix at one q-point with its ground state (6 atoms, 9 k-points, 508 empty bands, 150 eV screening cutoff): 5 s on 4 vCPUs (AMD EPYC).", "Our DFT code, DD-RSH-CAM single point (6 atoms, 147 k-points): 8 s on 16 vCPUs (Intel Xeon).", "Our DFT code, DD-RSH-CAM's screened stand-in single point with band energies (6 atoms, 147 k-points, bands at 3 k-points): 26 s on 16 vCPUs (AMD EPYC).", "Our DFT code, r²SCAN single point (6 atoms, 243 k-points): 3 s on 4 vCPUs (AMD EPYC 9R45).", "Our DFT code, HSE06 single point with band energies (6 atoms, 147 k-points, bands at 3 k-points): 15 s on 16 vCPUs (AMD EPYC).", "Our DFT code, r²SCAN single point with band energies (6 atoms, 400 k-points, bands at 4 k-points): 3 s on 4 vCPUs (AMD EPYC 9R45).", "Our DFT code, r²SCAN DFPT Γ-point phonons, permittivity and Born charges with their ground state (6 atoms, 243 k-points, further k-points of its own for the field's response): 12 s on 4 vCPUs (AMD EPYC 9R45).", "pydefect, finite-size charge corrections, 11 runs: 2 to 3 s each on 4 vCPUs (AMD EPYC), summing to 27 s.", "Its runs, timed or not, include those on the perfect crystal, and the semilocal search for the defect's structures."]}}